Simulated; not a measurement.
{"step": "Al(CH3)F2* → Al(CH3)F* + F*", "face": "NiAl(110)", "about": "Part of a network of reactions for the thermal atomic layer deposition of NiAl on itself. The slab was cut from the crystal at rev-vdW-DF2's lattice (a = 2.881 Å), and is 6.2 Å thick, with its lowest 50% of atoms held and Al and Ni outermost. In rev-vdW-DF2 it had the lowest surface energy of 8 endings of 5 low-index faces that aren't polar, each in its smallest cell, at chemical potentials midway between those of the film's equilibria with its two neighbouring solids. In rev-vdW-DF2's tests of this slab with Cl, CO and an adatom, a finer k-mesh than the energies' moved an energy of adsorption by up to 0.02 eV (1.2%), a wider cell (where the site was the same) by 0.01 eV (1.1%), and more held layers by 0.04 eV (2.9%), where the percentages are of those energies' mean size.", "method": "Plane-wave PAW DFT in our DFT code. rev-vdW-DF2 made the structures and vibrations, from starts that learned potentials proposed, and r²SCAN+rVV10, optB88-vdW and RPBE are single points on those structures. optB88-vdW is close kin to rev-vdW-DF2, so their agreement shows little, and RPBE has no dispersion, so it binds large fragments too weakly. A star marks what is adsorbed. Each fragment is alone in its cell on a clean face, where a film that grows is crowded and rough. Energies are electronic, with no zero-point energy unless they say so. The slab is Al32Ni32, with its lowest 32 atoms held, in a cell of 0.94 nm² by 25 Å, with a dipole correction. Its k-mesh is 2×2 shifted for structures and 3×3 for energies, which are extrapolated from a Gaussian smearing of 0.2 eV. Each energy had a search for lower electronic states. rev-vdW-DF2's also tested for a magnet, and the other methods have spin only where it found one. Wavenumbers are with the slab held still, so by the reduced mass the stretch of a bond to one of its atoms is too low, by up to about half where that atom is much the lighter. Reactants and products are each at their lowest found, and apart, from runs that aren't among those timed here. Free molecules and solids were relaxed in rev-vdW-DF2 too, in cells and meshes of their own, and each method has one cutoff for them and the slab. Atoms count as bonded within 1.22 times the sum of their covalent radii plus 0.1 Å, and hollows of different stacking aren't told apart.", "search": "The learned potential PET-MAD began 18 scans and 40 guesses with the bonds half made, and refined the lowest, which it also tried at 24 other places. Another learned potential climbed from 32 copies of the lowest tops. DFT tried 4 of the lowest paths, and a lower one may exist. Moves between sites and conformers are taken to be faster than the step. One calculator jumped between all these structures, which is the likely cause of any warning on its trajectory's energy.", "known_errors": ["Against 15 barriers of small molecules on Ru, Rh, Ir and NiAl, derived from measurements (three are those of functionals that match molecular beams, one of them RPBE), the mean absolute error was 0.41 eV (46% of the mean size) in rev-vdW-DF2, 0.50 (55%) in r²SCAN+rVV10, 0.35 (39%) in optB88-vdW and 0.16 (18%) in RPBE. On average rev-vdW-DF2 put the 7 from the gas 0.56 eV (77%) too low, the 5 splittings on the surface 0.29 eV (31%) too low and the 3 recombinations 0.28 eV (22%) too high. In rev-vdW-DF2, 29 differences between them of over 0.2 eV (0.87 on average) were 58% off, and 86% had the right sign. So rev-vdW-DF2 missed our pass mark (0.2 eV and 25%, with differences under 50% off and 85% right in sign). RPBE met it. Trends between faces are barely tested. No measured case had a halogen, a precursor or a large ligand, or was on Mo or a silicide.", "In all 26 whole reactions that were checked against tabulated enthalpies (of metal halides, carbonyls and RuO₄), all four methods put the way from the gaseous precursor to the film too far uphill, by a mean 1.6 to 1.9 eV a molecule (47% to 57% of the mean size). Their spread doesn't show this error, and how it's shared among the steps is unknown.", "A random 162 steps were searched again on PET-MAD alone, about three times as hard and from another seed. In rev-vdW-DF2 its top was over 0.1 eV lower (about 14% of a typical barrier) in 24, and that much higher in 11. Only 10 of the lower ones were converged saddles that lead to the products, and those were at most 0.5 eV lower.", "As a test of the program alone, VASP made r²SCAN+rVV10 single points on the same structures for 1099 steps of smaller fragments without spin. Its barriers differed from our DFT code's by a mean 0.004 eV (0.6% of their mean size), and by at most 0.03."], "outcome": "The top is a saddle that was converged on DFT's forces, with a negative curvature along its mode. DFT relaxations from its two sides gave the structures before and after it. Those could stop at 0.05 eV/Å, so either may be a shelf and no true minimum.", "top_above_the_reactants_eV": {"rev-vdW-DF2": 0.71, "r²SCAN+rVV10": 0.84, "optB88-vdW": 0.71, "RPBE": 0.66, "range": "0.18 eV, 25% of their mean size (0.13 eV without RPBE)"}, "top_above_the_free_molecule_eV": {"rev-vdW-DF2": -1.03, "r²SCAN+rVV10": -1.2, "optB88-vdW": -1.09, "RPBE": -0.33, "range": "0.87 eV, 95% of their mean size (0.17 eV without RPBE)", "signs": "agree"}, "reaction_energy_eV": {"rev-vdW-DF2": 0.71, "r²SCAN+rVV10": 0.8, "optB88-vdW": 0.73, "RPBE": 0.63, "range": "0.17 eV, 24% of their mean size (0.09 eV without RPBE)", "signs": "agree"}, "rates": {"about": "By transition-state theory, at kT/h over the highest in free energy of the top and the two sides, with no tunnelling, diffusion or count of equivalent paths. Where two fragments meet, a constant is per site, and is to be multiplied by both coverages. The adsorbate's atoms vibrate harmonically on a rigid slab, with imaginary modes and those under 50 cm⁻¹ raised to that, which understates the entropy of what is loosely bound.", "°C": [200, 300, 400], "forward": {"rev-vdW-DF2_zero_point_change_to_the_top_eV": -0.03, "rev-vdW-DF2_prefactor_over_the_top_at_300_°C_per_s": "1.2e+13", "log10_rate_constant_per_s": {"rev-vdW-DF2": [5.8, 7.1, 8.0], "r²SCAN+rVV10": [4.4, 5.9, 7.0], "optB88-vdW": [5.8, 7.1, 8.0], "RPBE": [6.3, 7.5, 8.4], "range": [1.9, 1.6, 1.4], "range_without_RPBE": [1.4, 1.2, 1.0]}}, "backward": {"rev-vdW-DF2_zero_point_change_to_the_top_eV": 0.0, "rev-vdW-DF2_prefactor_over_the_top_at_300_°C_per_s": "1.2e+12", "log10_rate_constant_per_s": {"rev-vdW-DF2": [12.2, 12.2, 12.1], "r²SCAN+rVV10": [11.7, 11.8, 11.8], "optB88-vdW": [12.3, 12.3, 12.2], "RPBE": [11.8, 11.8, 11.9], "range": [0.6, 0.5, 0.4], "range_without_RPBE": [0.6, 0.5, 0.4]}}, "from_the_gas": {"about": "Of an ideal gas that is trapped at every collision, and then either leaves or takes this step, on 15 sites a nm².", "collisions_per_site_and_s_at_10_Pa": [9000.0, 8200.0, 7600.0], "log10_chance_per_collision": {"rev-vdW-DF2": [0.0, 0.0, 0.0], "r²SCAN+rVV10": [0.0, 0.0, 0.0], "optB88-vdW": [0.0, 0.0, 0.0], "RPBE": [-1.4, -1.8, -2.1], "range": [1.4, 1.8, 2.1], "range_without_RPBE": [0.0, 0.0, 0.0]}}}, "in_rev-vdW-DF2": {"apart": {"Al(CH3)F2*": "Al to 2 Al and 1 Ni; F to 1 Al (×2)", "Al(CH3)F*": "Al to 2 Al and 2 Ni; F to 1 Al", "F*": "F to 1 Al"}, "along_the_path": {"before": {"eV_against_the_top_on_the_structures_mesh": -0.08, "parting_Al1–F6_Å": 1.9, "bonded": "Al to 2 Al and 1 Ni; F to 1 Al (×2)"}, "top": {"eV_against_the_top_on_the_structures_mesh": 0.0, "parting_Al1–F6_Å": 2.46, "bonded": "Al to 2 Al and 2 Ni; F to 1 Al (×2)"}, "after": {"eV_against_the_top_on_the_structures_mesh": -0.06, "parting_Al1–F6_Å": 3.37, "bonded": "Al to 2 Al and 2 Ni; F to 1 Al (×2)"}}, "at_the_top": {"bonds_to_the_slab_Å": {"Al1–Ni(s)": [2.35, 2.95], "Al1–Al(s)": [2.89, 2.95], "F6–Al(s)": [1.76], "F7–Al(s)": [1.9]}, "own_bonds_Å": {"Al1–C2": 1.94, "C2–H3": 1.1, "C2–H4": 1.1, "C2–H5": 1.1, "Al1–F7": 1.86}, "bader_charge_e": -0.53, "bader_charges_e": {"Al1": 2.02, "C2": -0.71, "H3": 0.02, "H4": 0.01, "H5": 0.01, "F6": -0.92, "F7": -0.96}, "work_function_eV": {"clean": 4.89, "with_it": 4.98}, "d_band_centre_of_the_bonded_atoms_when_clean_eV": -1.53, "largest_move_of_a_slab_atom_Å": 0.31, "wavenumbers_cm-1": "79i 41 85 108 110 118 145 159 225 325 438 467 637 657 687 1174 1391 1396 2938 3014 3028", "structure_Å": "Al1 0.00 0.00 1.97; C2 0.33 -0.76 3.73; H3 0.58 0.04 4.45; H4 -0.56 -1.29 4.10; H5 1.18 -1.45 3.70; F6 2.37 0.64 2.00; F7 -1.73 0.68 2.06; Al(s) -2.16 0.76 0.20; Al(s) 1.26 -1.69 -0.09; Ni(s) 0.35 0.65 -0.26; Ni(s) -1.23 -1.61 -0.17; Al(s) 2.86 0.71 0.31"}}, "notes": ["No barrier was sought between the gas and its adsorbed state."], "run_times": ["a search for a fragment's poses with the learned potential PET-MAD (71 atoms): 353 s on 16 vCPUs (AMD EPYC).", "a search for a step's saddles with the learned potential PET-MAD (71 atoms): 1,299 s on 16 vCPUs (AMD EPYC).", "rev-vdW-DF2 search for a saddle and its ends in our DFT code, with the learned potential PET-MAD choosing the steps, 2 runs (71 atoms): 331 to 2,311 s each on 16 vCPUs (AMD EPYC).", "rev-vdW-DF2 relaxation of a slab in our DFT code (64 atoms): 23 s on 16 vCPUs (AMD EPYC).", "rev-vdW-DF2 single point on a slab in our DFT code, with a search for lower electronic states, 3 runs (64 to 71 atoms): 12 to 198 s each on 16 vCPUs (AMD EPYC).", "r²SCAN+rVV10 single point on a slab in our DFT code, with a search for lower electronic states, 2 runs (64 to 71 atoms): 68 to 125 s each on 16 vCPUs (AMD EPYC).", "optB88-vdW single point on a slab in our DFT code, with a search for lower electronic states, 2 runs (64 to 71 atoms): 25 to 43 s each on 16 vCPUs (AMD EPYC).", "RPBE single point on a slab in our DFT code, with a search for lower electronic states, 2 runs (64 to 71 atoms): 17 to 35 s each on 16 vCPUs (AMD EPYC).", "searches for saddles and their ends with a learned potential, and not DFT (71 atoms): 33 s on one shared H100.", "rev-vdW-DF2 force constants of an adsorbate by finite differences in our DFT code, 2 runs (71 atoms): 281 to 385 s each on 16 vCPUs (AMD EPYC)."]}